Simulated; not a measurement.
{"formula": "Ba2GaGeAs", "space_group": "P2_1/m", "property": "relaxed structure and formation energy", "method": {"name": "r²SCAN+rVV10", "program": "dft"}, "notes": ["A learned potential took the relaxation's first steps, and DFT finished it. No distortion of lower symmetry was looked for, except any that an order of spins or orbitals brings, so the crystal may be unstable against one.", "The hull is built from a list of measured and predicted phases of these elements, in the same method. Most of those were relaxed by a learned potential and then loosely by DFT, which in a few left the potential's cell as it was.", "A label such as Ba1 counts that element's sites, in the structure's order.", "Our list of phases has no other structure of this formula, so none was compared."], "caution": "Some of these results are doubtful; see the notes after them.", "structure": {"cell": {"a": 7.968, "b": 4.389, "c": 9.876, "beta": 106.4}, "sites": [["Ba", "2e", 0.2054, 0.25, 0.4162], ["Ba", "2e", 0.2348, 0.25, 0.9549], ["Ga", "2e", 0.5192, 0.25, 0.7397], ["Ge", "2e", 0.6517, 0.25, 0.2967], ["As", "2e", 0.8298, 0.25, 0.8241]], "relaxed_in": "r²SCAN+rVV10", "before_relaxation": {"source": "a guess, made by putting other elements into a structure that a learned potential had relaxed, and scaling its cell", "space_group": "P2_1/m", "cell": {"a": 7.921, "b": 4.479, "c": 10.134, "beta": 107.61}, "sites": [["Ba", "2e", 0.1951, 0.25, 0.4032], ["Ba", "2e", 0.2335, 0.25, 0.9648], ["Ga", "2e", 0.5141, 0.25, 0.7379], ["Ge", "2e", 0.6672, 0.25, 0.3024], ["As", "2e", 0.825, 0.25, 0.8251]]}}, "values": {"formation_energy_eV_per_atom": -0.866, "energy_above_hull_meV_per_atom": 87, "cohesive_energy_eV_per_atom": 3.79, "band_gap_eV": 0.0, "states_at_fermi_level_per_eV_per_atom": 0.02, "unenhanced_sommerfeld_coefficient_mJ_per_K2_per_mol_of_atoms": 0.06, "density_g_per_cm3": 4.93, "volume_Å3_per_atom": 33.14, "magnetic_order": "none", "dimensions_of_bonding": 3, "is_polar": false, "nearest_neighbours_Å": {"Ga–As": 2.38, "Ga–Ge": 2.55, "Ba–As": 3.12}, "neighbours": {"Ba1": "2 As at 3.19 Å, 3 Ga (1 at 3.46 and 2 at 3.73 Å) and 4 Ge (2 at 3.51, 1 at 4.05 and 1 at 4.23 Å)", "Ba2": "3 As (1 at 3.12 and 2 at 3.24 Å), 1 Ga at 3.52 Å and 2 Ge at 3.62 Å [1 more Ge at 4.01 Å]", "Ga": "1 As at 2.38 Å and 2 Ge at 2.55 Å", "Ge": "2 Ga at 2.55 Å (118° apart) and 7 Ba at 3.51 to 4.23 Å", "As": "1 Ga at 2.38 Å and 5 Ba (1 at 3.12, 2 at 3.19 and 2 at 3.24 Å) [AsGaBa₅ octahedron, angles 83 to 100°]"}, "lowest_mixture_of_other_formulas": [{"formula": "BaGaGe", "space_group": "P6_3/mmc", "share_of_atoms": 0.48, "formation_energy_eV_per_atom": -0.665, "structure_is_from": "the Materials Project"}, {"formula": "Ba3GaAs3", "space_group": "Pnma", "share_of_atoms": 0.28, "formation_energy_eV_per_atom": -1.243, "structure_is_from": "the Materials Project"}, {"formula": "Ba5As4", "space_group": "Cmce", "share_of_atoms": 0.18, "formation_energy_eV_per_atom": -1.375, "structure_is_by_analogy": true}, {"formula": "BaGe2", "space_group": "Pnma", "share_of_atoms": 0.06, "formation_energy_eV_per_atom": -0.644, "structure_is_from": "the Materials Project"}], "energy_above_that_mixture_meV_per_atom": 87}, "notes_on_the_results": {"notes": ["The states at the Fermi level are averaged over about 0.1 eV. Its bands overlap so little that this average may be what gives it most of them, so they and the Sommerfeld coefficient are only rough.", "Through its 2 As, Ba1 shares an edge with 1 Ba, and corners with 6 Ba (Ba–As–Ba 87 to 166°). Through its 3 As, Ba2 shares edges with 3 Ba, and corners with 6 Ba (Ba–As–Ba 85 to 166°). That count leaves out Ga and Ge.", "The formation energy is relative to bcc Ba, α-Ga, diamond Ge and grey As.", "No moments survive from a start with parallel spins.", "Any gap is under 0.05 eV, as the valence and conduction bands touch or nearly do.", "Its bands, in r²SCAN+rVV10, touch or overlap only slightly, and that functional can close a real gap."], "on_the_method": {"known_error": "On compounds with a large volume per atom in our tests, it missed measured formation enthalpies by 0.06 eV per atom and volumes by 1.7% on average. Its competing phases and elements may have used any of our builds. Put on one zero, their energies agreed within 0.13 meV per atom in nine of ten, but about one magnetic run in fifty ended in another state."}}, "run_times": {"relaxation_and_ground_state": ["The learned potential PET-MAD, first guess at the structure, which DFT may not use (10 atoms): 10 s on 4 vCPUs (Intel Xeon).", "r²SCAN+rVV10 single point, 3 runs (10 atoms): from 9 s (36 k-points, light settings) to 28 s (32 k-points, spin-polarised) on 4 vCPUs (AMD EPYC), summing to 50 s.", "r²SCAN+rVV10 single point (10 atoms, 120 k-points): 8 s on 16 vCPUs (AMD EPYC).", "r²SCAN+rVV10 relaxation (10 atoms, 120 k-points, 9 steps): 27 s on 16 vCPUs (AMD EPYC).", "r²SCAN+rVV10 single point with band energies, 2 runs (10 atoms, 72 k-points): 7 s (bands at 21 k-points) and 16 s (bands at 137 k-points) on 16 vCPUs (AMD EPYC).", "r²SCAN+rVV10 single point with band energies (10 atoms, 72 k-points, bands at 7 k-points): 14 s on 4 vCPUs (AMD EPYC).", "Together these used 20 vCPU-minutes."]}}